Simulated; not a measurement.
{"formula": "In4Sb3As", "space_group": "P-43m", "property": "lattice thermal conductivity", "of": {"temperature_K": 300}, "method": {"name": "the phonons' Boltzmann equation with three-phonon, four-phonon and isotope scattering but none by electrons, and wave-like tunnelling between branches, on forces from r²SCAN+rVV10", "program": "The DFT code, phono3py 4.13 and FourPhonon 1.3, with our own scripts for the force constants", "known_error": "In our test of r²SCAN near 300 K on 44 crystals that are bonded in three dimensions, it lay typically 13% above single crystals' measured values and 50% above polycrystals', and one in ten was off by a factor of 2. None of those was a metal or a magnet, or held hydrogen."}, "notes": ["The conductivity is the ordered model's. Scattering by disorder is left out, so the disordered alloy's may be several times lower, above all where it mixes unlike masses.", "The conductivity is a mean over directions, for the perfect lattice as it is at 0 K, whether or not that survives to this temperature.", "The force constants were fitted to the forces in 78 randomly displaced supercells, without the long-range forces of Born charges, which need a gap.", "The strongest bonds set the cubic forces' share, which says little of a loosely held atom.", "The carriers' medians are weighted by the heat that each mode carries, and that of the free path needn't be the product of the other two. These medians follow whichever modes still carry the heat, so more scattering can raise them.", "Branches are counted from the lowest at each wavevector.", "The phonons' mesh has 1,331 wavevectors, and a listed mode's share of the heat is that of all its equivalent wavevectors together. The modes nearest Γ also stand for the longer waves that the mesh misses, so their shares, and those of the lowest frequencies, depend on the mesh. The four-phonon rates are sampled at random, so the lifetime and share of a mode that is scattered mostly that way can be far off.", "Tunnelling between branches is in the conductivity, and is left out of the shares of the heat and of the medians. Tunnelling isn't calculated again for any figure in grains, with one isotope or without four-phonon scattering.", "The grains' walls are taken to scatter every phonon.", "The heat capacity and the diffusivity too are the vibrations' alone.", "The supercells' electrons are smeared by 0.2 eV, which weakens any anomaly that comes from the Fermi surface.", "Wavevectors q are in the reciprocal axes of the conventional cell.", "The values leave out spin–orbit coupling."], "caution": "The crystal's structure or ground state is in some doubt; see the notes after the results.", "values": {"conductivity_W_per_m_K": 11, "isotopically_pure_conductivity_W_per_m_K": 11, "conductivity_in_100_nm_grains_W_per_m_K": 4.4, "lattice_thermal_diffusivity_mm2_per_s": 9.3, "isochoric_heat_capacity_MJ_per_m3_K": 1.21, "heat_carriers": {"median_free_path_nm": 230, "median_speed_km_per_s": 1.9, "median_lifetime_ps": 130, "percent_of_heat_capacity_that_carries_half_the_heat": 0.93}, "frequency_below_which_heat_is_carried_cm-1": {"50%": 29, "90%": 69}, "percent_of_heat_by_frequency_cm-1": {"0 to 20": 28, "20 to 40": 44, "40 to 60": 15, "60 to 80": 6, "80 to 100": 3, "100 to 120": 2, "over 120": 3}, "percent_of_heat_by_branch": {"1": 26, "2": 27, "3": 21, "4": 1, "5": 2, "6": 3, "7 to 24": 19}, "modes_that_carry_the_most_heat": [{"branch": 3, "at": "q = (1/11, 0, 0)", "equivalent_wavevectors": 6, "frequency_cm-1": 17, "speed_km_per_s": 3.5, "lifetime_ps": 520, "percent_of_heat": 7.5}, {"branch": 3, "at": "q = (1/11, 1/11, 0)", "equivalent_wavevectors": 12, "frequency_cm-1": 25, "speed_km_per_s": 3.7, "lifetime_ps": 240, "percent_of_heat": 6.5}, {"branch": 1, "at": "q = (1/11, 0, 0)", "equivalent_wavevectors": 6, "frequency_cm-1": 11, "speed_km_per_s": 2.2, "lifetime_ps": 780, "percent_of_heat": 4.3}, {"branch": 2, "at": "q = (1/11, 0, 0)", "equivalent_wavevectors": 6, "frequency_cm-1": 11, "speed_km_per_s": 2.2, "lifetime_ps": 780, "percent_of_heat": 4.3}, {"branch": 2, "at": "q = (1/11, 1/11, 0)", "equivalent_wavevectors": 12, "frequency_cm-1": 15, "speed_km_per_s": 2.2, "lifetime_ps": 400, "percent_of_heat": 4.0}, {"branch": 1, "at": "q = (1/11, 1/11, 0)", "equivalent_wavevectors": 12, "frequency_cm-1": 10, "speed_km_per_s": 1.5, "lifetime_ps": 600, "percent_of_heat": 2.9}, {"branch": 1, "at": "q = (2/11, 1/11, 0)", "equivalent_wavevectors": 24, "frequency_cm-1": 18, "speed_km_per_s": 2.0, "lifetime_ps": 200, "percent_of_heat": 2.5}, {"branch": 1, "at": "q = (2/11, 1/11, 1/11)", "equivalent_wavevectors": 24, "frequency_cm-1": 20, "speed_km_per_s": 1.9, "lifetime_ps": 230, "percent_of_heat": 2.4}], "heat_capacity_weighted_anharmonic_linewidth_percent_of_frequency": 1.2, "cubic_forces_at_classical_thermal_displacements_percent_of_harmonic": 19, "four_phonon_percent_of_heat_carrying_phonons_scattering": 23, "tunnelling_percent_of_conductivity": 2}, "structure": {"cell": {"a": 6.413}, "sites": [["In", "4e", 0.2413, 0.2413, 0.2413], ["Sb", "3c", 0, 0.5, 0.5], ["As", "1a", 0, 0, 0]], "relaxed_in": "r²SCAN+rVV10", "starting_structure": "an ordered model of a disordered alloy, made by putting other elements into a structure from the Materials Project or the Crystallography Open Database and relaxing it with the learned potential PET-OMat"}, "ground_state": {"method": "r²SCAN+rVV10", "program": "dft", "energy_above_hull_meV_per_atom": 15, "magnetic_order": "none"}, "notes_on_the_results": {"notes": ["In r²SCAN+rVV10 the crystal has no gap, or one of under 0.1 eV. Heat that electrons carry, which is most of a good metal's, is left out, and so is their scattering of phonons. In our test, InAs, InSb and black phosphorus, whose calculated gaps are under 0.1 eV, came within 13% of their measured conductivities. Cu, TiC and θ-TaN came within 15% of the lattice's part in published calculations that have that scattering, but W was 4 times as high. Al was about 2 to 3.5 times as high as published even without it. TiN, HfN, TaC and NbC, which were checked for their high values, were 4 to 9 times as high as published lattice parts.", "The conductivity would be 34% higher without four-phonon scattering, and 1% lower in the relaxation-time approximation.", "Our own correction for the longest sound waves, which phono3py's mesh samples poorly, gives 13% of the conductivity.", "A separate calculation of its harmonic spectrum, by frozen waves, found no imaginary mode at its own wavevectors.", "The remaining notes are on the crystal's structure and ground state.", "The ground state's bands, in r²SCAN+rVV10, touch or overlap only slightly, and that functional can close a real gap."]}, "run_times": {"this_property": ["Drawing of randomly displaced supercells: 1 s on 4 vCPUs (Intel Xeon).", "r²SCAN+rVV10 single point, 82 runs: from 14 s (32 atoms, 18 k-points) to 54 s (40 atoms, 36 k-points) on 16 vCPUs, summing to 31 min.", "phono3py and FourPhonon, phonon Boltzmann transport with three-phonon scattering and randomly sampled four-phonon processes, after a fit of force constants to given forces (8 atoms, 1,331 three-phonon q-points): 57 s on 16 vCPUs (Intel Xeon).", "Together these used 8.6 vCPU-hours."]}}